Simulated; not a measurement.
{"formula": "SrMgIr2Si", "space_group": "P4/nmm", "property": "electron–phonon coupling and superconductivity", "method": {"name": "Harmonic phonons and their coupling to the electrons by linear response in r²SCAN, without spin–orbit coupling, and then the isotropic Eliashberg equations, with an assumed μ* of 0.13, the conventional value (arXiv:cond-mat/9604124), which we take at the phonons' root mean square energy", "program": "dft", "known_error": "In our tests on 39 superconductors it gave 0.3 to 5.5 times the measured transition temperature, and typically 1.3 times, on 20 its λ was typically 1.5 times the value inferred from experiment, and a few metals that hardly superconduct, or don't, got transitions of up to 12 K."}, "notes": ["The mesh of phonons stands for a supercell 12 Å wide. The electrons' smearing of 0.4 eV, with which the phonons were calculated, can hide a weak charge-density wave. For the sums over the Fermi surface, the phonons and their coupling were interpolated onto a much denser mesh.", "With an eighth of the points on the mesh for the Fermi surface, λ comes out within 1%. The full mesh's density of states is within 3% of the converged one. The phonons' own mesh wasn't refined. At q = (0, 0, 0.5), q = (0.5, 0, 0.5) and q = (0.5, 0.5, 0.5) in the reciprocal axes of the cell that is given, where a distortion would double the primitive cell, the phonons are merely interpolated, so an instability there could be missed.", "Spin–orbit coupling is left out, which may matter with Ir.", "A transition temperature of zero means that none was found down to 0.1 K."], "values": {"electron_phonon_coupling_lambda": 0.14, "lambda_by_the_element_that_moves": {"Sr": 0.02, "Mg": 0.02, "Ir": 0.07, "Si": 0.03}, "three_lowest_branches_share_of_lambda_percent": 22, "most_strongly_coupled_share_of_the_zone_that_gives_half_of_lambda_percent": 37, "superconducting_temperature_K": 0.0, "superconducting_temperature_at_other_mu_star_K": {"0.10": 0, "0.16": 0}, "superconducting_temperature_anisotropic_K": 0.0, "sommerfeld_coefficient_with_phonon_enhancement_mJ_per_K2_per_mol_of_formula_units": 2.9, "states_of_both_spins_at_fermi_level_per_eV_per_atom": 0.22, "plasma_energy_eV": 3.5, "root_mean_square_fermi_speed_1e6_m_per_s": 0.63, "coupling_weighted_logarithmic_mean_phonon_energy_meV": 17, "coupling_weighted_root_mean_square_phonon_energy_meV": 25, "lambda_times_mean_square_phonon_energy_meV2": 91, "phonon_energy_below_which_half_of_lambda_lies_meV": 15, "highest_phonon_energy_meV": 55}, "structure": {"origin_choice": 2, "cell": {"a": 4.197, "c": 10.661}, "sites": [["Sr", "2c", 0.25, 0.25, 0.2554], ["Mg", "2a", 0.75, 0.25, 0], ["Ir", "2b", 0.75, 0.25, 0.5], ["Ir", "2c", 0.25, 0.25, 0.8372], ["Si", "2c", 0.25, 0.25, 0.6133]], "relaxed_in": "r²SCAN", "starting_structure": "a guess, made by putting other elements into another crystal's structure, and relaxing or resizing it with learned potentials"}, "ground_state": {"method": "r²SCAN", "program": "dft", "energy_above_hull_meV_per_atom": 0, "magnetic_order": "none"}, "run_times": {"this_property": ["r²SCAN single point, 2 runs (10 atoms): 9 s (64 k-points) and 21 s (486 k-points) on 4 vCPUs (Intel Xeon).", "r²SCAN relaxation (10 atoms, 196 k-points, 4 steps): 22 s on 4 vCPUs (Intel Xeon).", "r²SCAN DFPT electron–phonon coupling with its ground state, Boltzmann resistivity and Eliashberg equations (10 atoms, 216 k-points, 8-point q-mesh, 4,096-point fine k- and q-mesh): 17 min on 60 vCPUs (Intel Xeon).", "Together these used 17 vCPU-hours."]}}